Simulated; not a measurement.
{"formula": "PrBi2O4Cl", "space_group": "P4/mmm", "property": "infrared spectrum", "method": {"name": "r²SCAN, from the harmonic vibrations at Γ and the Born charges", "program": "our DFT code", "known_error": "In our tests of r²SCAN on 200 measured infrared and Raman lines of 41 crystals, half of the frequencies were within 1.6% and nine in ten within 7%, soft ones worst, but no intensity was compared with a measurement; none of those tests used our PAW files with 4f in the core."}, "notes": ["By symmetry, the optical modes are 2A1g + B1g + 3Eg, seen in Raman spectra alone; 3A2u + 4Eu, seen in infrared spectra alone; and B2u, seen in neither.", "Only a few kinds of bond are examined in naming a mode's motion, so it may also stretch others.", "The lines are at their harmonic, transverse frequencies. Stability away from Γ wasn't calculated. Intensities are areas, averaged over directions and for a mole of the formula as it's written. A relative one has the largest as 100, and is null where symmetry forbids the line. Brackets give the direction of the field that is absorbed. Only the main shares of the kinetic energy are given.", "The values leave out spin–orbit coupling.", "The remaining notes are on the crystal's structure and ground state.", "Pr is calculated as trivalent, with its 4f electrons held in the core, so their moment and levels are left out. Its PAW file is pslibrary's, regenerated with an added f projector that was set by agreement with VASP.", "Pr's filled 4f level can really lie above the anions' bands, and narrow the gap greatly.", "The gap in r²SCAN is typically 20 to 30% too narrow, by our tests.", "With spin–orbit coupling a gap in r²SCAN is usually too narrow, so it needn't be nearer the real one than the gap without.", "The ground state's values with spin–orbit coupling are our DFT code's without it, plus the changes that VASP finds in r²SCAN, since our DFT code can't add it with our PAW files that hold 4f electrons in the core."], "caution": "The crystal's structure or ground state is in some doubt; see the notes after the results.", "values": {"infrared_active_lines": 7, "strongest_line_cm-1": 269, "its_intensity_km_per_mol": 4724, "total_intensity_km_per_mol": 7213, "highest_polar_longitudinal_frequency_cm-1": 527, "lines": [{"frequency_cm-1": 54, "symmetry": "Eg", "relative_intensity": null, "raman_active": true, "kinetic_energy": "Bi 97%"}, {"frequency_cm-1": 74, "symmetry": "Eu (⊥ c)", "relative_intensity": 15, "raman_active": false, "kinetic_energy": "Cl 83%"}, {"frequency_cm-1": 107, "symmetry": "A2u (∥ c)", "relative_intensity": 6, "raman_active": false, "kinetic_energy": "Cl 89%"}, {"frequency_cm-1": 111, "symmetry": "Eu (⊥ c)", "relative_intensity": 0, "raman_active": false, "kinetic_energy": "Pr 67%, Bi 20%"}, {"frequency_cm-1": 119, "symmetry": "A1g", "relative_intensity": null, "raman_active": true, "kinetic_energy": "Bi 96%"}, {"frequency_cm-1": 205, "symmetry": "A2u (∥ c)", "relative_intensity": 0, "raman_active": false, "kinetic_energy": "Pr 64%, Bi 31%"}, {"frequency_cm-1": 269, "symmetry": "Eu (⊥ c)", "relative_intensity": 100, "raman_active": false, "kinetic_energy": "O 86%", "motion": "stretches Bi–O"}, {"frequency_cm-1": 272, "symmetry": "Eg", "relative_intensity": null, "raman_active": true, "kinetic_energy": "O 97%", "motion": "stretches Bi–O"}, {"frequency_cm-1": 314, "symmetry": "B2u", "relative_intensity": null, "raman_active": false, "kinetic_energy": "O 100%"}, {"frequency_cm-1": 404, "symmetry": "B1g", "relative_intensity": null, "raman_active": true, "kinetic_energy": "O 100%"}, {"frequency_cm-1": 423, "symmetry": "A2u (∥ c)", "relative_intensity": 25, "raman_active": false, "kinetic_energy": "O 88%"}, {"frequency_cm-1": 436, "symmetry": "Eu (⊥ c)", "relative_intensity": 6, "raman_active": false, "kinetic_energy": "O 99%", "motion": "stretches Bi–O"}, {"frequency_cm-1": 451, "symmetry": "Eg", "relative_intensity": null, "raman_active": true, "kinetic_energy": "O 100%"}, {"frequency_cm-1": 525, "symmetry": "A1g", "relative_intensity": null, "raman_active": true, "kinetic_energy": "O 96%"}]}, "structure": {"cell": {"a": 3.94, "c": 9.119}, "sites": [["Pr", "1a", 0, 0, 0], ["Bi", "2h", 0.5, 0.5, 0.282], ["O", "4i", 0, 0.5, 0.1642], ["Cl", "1b", 0, 0, 0.5]], "relaxed_in": "r²SCAN", "starting_structure": "a measured one from the Crystallography Open Database"}, "ground_state": {"method": "r²SCAN", "program": "our DFT code", "energy_above_hull_meV_per_atom": 0, "magnetic_order_without_4f_moments": "none"}, "notes_on_the_results": {"notes": ["The Born charges, as means over directions and each element's atoms, are 4.25 for Pr, 4.29 for Bi, −2.74 for O and −1.86 for Cl. A line's dipole needn't follow from the mean Born charges, since their principal values run from 2.60 to 5.14 for Bi and from −3.89 to −2.15 for O.", "The remaining notes are on the crystal's structure and ground state.", "The ground state's band edges weren't searched for again with spin–orbit coupling, so its gap with that may be too wide."]}, "run_times": {"this_property": ["Our DFT code, r²SCAN DFPT Γ-point phonons, permittivity and Born charges with their ground state (8 atoms, 100 k-points, 400-point k-mesh for the field's response in a reduced basis, 1,176-point k-mesh for the sum of the electric susceptibility): 88 s on 16 vCPUs (AMD EPYC)."]}}